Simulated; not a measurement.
{"formula": "Ag2PdO2", "space_group": "Immm", "property": "the paramagnet's gap, local moments and mass enhancement, from its d electrons' repulsion", "method": {"name": "DFT+DMFT, starting from the crystal as relaxed in r²SCAN", "program": "w2dynamics 1.1.5; Quantum ESPRESSO 7.5; TRIQS 4.0.2", "settings": {"double_counting": "following", "kelvin": 600, "anion_u": true}, "run_in": "r²SCAN+DMFT at 600 K", "by_quantity": ["band gap: r²SCAN+DMFT at 600 K, paramagnetic"], "in_general": "Dynamical mean-field theory solves open d shells' density–density repulsion by quantum Monte Carlo, without magnetic order, spin–orbit coupling or correlations between atoms. It starts from DFT, with a fixed U lowering anions' p levels. U is from linear response (±0.5 eV), and J 70% of the atom's. Gaps are mostly within 1 eV of measurement (Fe₂O₃'s is nearly doubled), γ within about threefold. Some Mott insulators stay metallic. Its bands are r²SCAN's, or PBEsol's if that loop fails, lets a d count run away or loses a high spin. In our tests its gaps on r²SCAN's and PBEsol's bands differed by up to about 0.8 eV, either way. On r²SCAN's its γ was lower in 9 of 10 metals, typically by 15%, and so further below measurement in 8. On r²SCAN's bands over a third of the high-spin oxides of Mn, Fe and Co didn't settle, and so got no values. On PBEsol's, the fluoride MnF₂'s gap is 2 to 4 eV too narrow. Quantum ESPRESSO gives the bands and U. TRIQS gives the orbitals and lattice sums, and w2dynamics the Monte Carlo, which TRIQS repeats. Our own scripts run the loop, fit the self-energy, and derive gaps, masses and γ.", "caveats": ["A broad band may give none, though it holds many states. The gap is found from a self-energy that is continued from imaginary frequencies, so gaps that differ by under about 0.4 eV may differ only by noise.", "Hund's coupling, the double counting and the use of a U on anions were chosen here to suit measured gaps, masses and heat capacities, perhaps including this crystal's."]}, "values": {"paramagnet's_state_by_DMFT_(insulator_semimetal_bad_metal_damped_metal_or_Fermi_liquid)": "insulator", "paramagnet's_gap_by_DMFT_in_eV": 0.8, "magnetic_ions'_share_of_the_states_at_the_poorer_edge_of_the_gap_by_DMFT_taken_as_0_if_there_is_no_gap_or_a_wide_band_sets_it_in_%": 0, "mass_enhancement_by_DMFT": null, "electronic_heat_capacity_coefficient_γ_by_DMFT_per_formula_unit_in_mJ/(mol_K²)": null, "paramagnet's_largest_lasting_local_moment_along_one_axis_by_DMFT_in_μB": 0.0, "largest_instantaneous_local_moment_along_one_axis_by_DMFT_in_μB": 0.87}, "structure": {"cell": {"a": 3.01, "b": 4.554, "c": 9.938}, "sites": [["Ag", "4i", 0, 0, 0.3576], ["Pd", "2a", 0, 0, 0], ["O", "4j", 0.5, 0, 0.1392]], "relaxed_in": "r²SCAN", "starting_structure": "a measured one from the Crystallography Open Database"}, "notes_on_the_results": {"notes": ["DFT+DMFT of the paramagnet at 600 K, by w2dynamics and TRIQS on Quantum ESPRESSO's r²SCAN bands without spin (with a GGA's pseudopotentials). The p levels are lowered by a fixed U, from linear response in other compounds: 8 eV on O. The d shells have U from linear response in PBEsol and J at 70% of the free atom's: 4.6 and 0.70 eV for Pd. Those of Ag have too few states just above or just below the Fermi level to count as open, and were left as bands.", "The paramagnet is an insulator, with a gap of 0.8 eV, where the bands have a gap of 0.8 eV. In their nearest 0.5 eV, the main bodies of states are 10% Pd d on the filled side and 55% Pd d on the empty one.", "Pd's d shell holds 8.63 electrons with its share of the bonds (8.55 in the bands), and that number fluctuates by ±0.70. Electrons in each orbital (x and y lie about along the site's four shortest bonds): dz² 1.83; dxy 1.99; mixed 2.00; mixed 2.00; dx²−y² 0.81.", "Pd's moment is 0.87 μB at any instant, as a root mean square along one axis, and 0.01 μB of that lasts rather than being screened. Its d states peak at about −6.6, −2.9, −2.1 and +1.0 eV from the middle of the gap. Peaks that lie over 1 eV away are rough, and may merge. A broad band may give none, though it holds many states. The gap is found from a self-energy that is continued from imaginary frequencies, so gaps that differ by under about 0.4 eV may differ only by noise."]}, "run_times": {"this_calculation": ["Quantum ESPRESSO, DFPT@PBEsol linear-response Hubbard U with its ground state (5 atoms, 1 perturbed atom, coarse k- and q-meshes): 5.2 min on 16 vCPUs (Intel Xeon)."]}}